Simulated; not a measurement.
{"formula": "ErCu3O2(SeO3)2Cl", "space_group": "Pmmn", "property": "Bader charges", "method": {"name": "r²SCAN+U (U = 3 eV on Cu), with Bader's analysis of the density", "program": "our DFT code", "known_error": "In our tests on ten compounds of lanthanides with 4f in the core, our DFT code's charge on the lanthanide was 0.03 to 0.08 e higher than VASP's, and no other element's differed by more."}, "notes": ["A Bader charge is not an oxidation state: in a salt it's usually smaller, and in an alloy it also counts how the atoms share the space.", "Our own script averages the atoms' charges, and gives any maximum of the density on a bond between two like atoms of a non-metal or metalloid to those atoms.", "The remaining notes are on the crystal's structure and ground state.", "Er is calculated as trivalent, with its 4f electrons held in the core, so their moment and levels are left out. Its PAW file is pslibrary's, regenerated with an added f projector that was set by agreement with VASP.", "In our tests on ten oxides and oxychlorides of divalent Cu, the gap in r²SCAN with a U missed measured ones by 0.4 eV on average, and was from 1.0 too narrow to 0.4 too wide.", "r²SCAN+U can choose the wrong magnetic order, or give one to a crystal that really has none."], "caution": "The crystal's structure or ground state is in some doubt; see the notes after the results.", "values": {"mean_charges_e": {"Er": 2.32, "Cu": 1.22, "Se": 2.09, "Cl": -0.76, "O": -1.17}, "mean_basin_volumes_Å3": {"Er": 12.7, "Cu": 10.5, "Se": 15.0, "Cl": 29.8, "O": 12.7}}, "structure": {"origin_choice": 2, "cell": {"a": 6.271, "b": 9.409, "c": 6.969}, "sites": [["Er", "2a", 0.25, 0.25, 0.2634], ["Cu", "2a", 0.25, 0.25, 0.7943], ["Cu", "4c", 0, 0, 0], ["Se", "4e", 0.25, 0.5615, 0.589], ["Cl", "2b", 0.25, 0.75, 0.1417], ["O", "4e", 0.25, 0.1122, 0.9973], ["O", "4e", 0.25, 0.1194, 0.5732], ["O", "8g", 0.0377, 0.5894, 0.7378]], "relaxed_in": "r²SCAN+U (U = 3 eV on Cu)", "starting_structure": "a measured one from the Crystallography Open Database"}, "ground_state": {"method": "r²SCAN+U", "program": "our DFT code", "energy_above_hull_meV_per_atom": 0, "magnetic_order_without_4f_moments": "ferromagnetic", "kind_of_order_is_decided_in_this_method": false}, "notes_on_the_results": {"notes": ["The remaining notes are on the crystal's structure and ground state.", "The magnetic order is undecided, since the lowest states are too close to rank with confidence.", "The gap depends on the order: in r²SCAN+U and on the same k-points, another state, with opposed spins and no net moment, has a gap that is 0.09 eV wider."]}, "run_times": {"this_property": ["Our DFT code, r²SCAN+U single point with Bader charges (30 atoms, 96 k-points, spin-polarised): 93 s on 16 vCPUs (AMD EPYC)."]}}